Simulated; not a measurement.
{"formula": "Ca2Ni3", "space_group": "Cmce", "property": "surface energy and work function", "of": {"face": "(0 0 1)", "termination": "half a plane of Ni, with Ca at 0.71 Å beneath it as cut"}, "method": {"name": "r²SCAN on a slab", "program": "dft", "known_error": "In our r²SCAN tests, work functions were 0.2 eV too low on average and up to 0.7 (37 faces of 16 crystals), and five elements' mean surface energies within 21% of measurement; compounds' are untested."}, "notes": ["The slab has no spin, so any moment that Ni would take up at the face is left out.", "The surface stress is rough: in our test on one face of a metal, it went from 0.8 to 1.9 N/m with the mesh and the thickness.", "The cut leaves half of one plane on each side, and a face that ends in a whole plane can have very different values.", "The cut breaks 33.6 Ca–Ni (2.93 to 3.39 Å), 12.6 Ca–Ca (3.35 to 3.37 Å) and 8.4 Ni–Ni (2.38 Å) bonds per nm², for the two new faces together.", "The slab is bare and stoichiometric. A learned potential (PET-OMat) chose its cut and starting positions, from which r²SCAN relaxed it. A reconstruction may have been missed, and no other thickness was tried."], "structure": {"cell": {"a": 4.913, "b": 9.686, "c": 7.449}, "sites": [["Ca", "8f", 0, 0.158, 0.4048], ["Ni", "4a", 0, 0, 0], ["Ni", "8e", 0.25, 0.4144, 0.25]], "relaxed_in": "r²SCAN", "starting_structure": "a calculated one, made by putting other elements into a structure from the Materials Project or the Crystallography Open Database and relaxing it with the learned potential PET-OMat", "slab": {"atoms": 40, "thickness_A": 14.9, "surface_cell": {"a": 5.43, "b": 8.82, "gamma": 83.6}}}, "values": {"surface_energy_J_per_m2": 1.35, "work_function_eV": 2.82, "tensile_surface_stress_averaged_over_directions_N_per_m": 1.8, "outer_atoms_move_out_from_slab_middle_A": {"Ni": -0.23}}, "ground_state": {"method": "r²SCAN", "program": "dft", "energy_above_hull_meV_per_atom": 9, "magnetic_order": "none"}, "notes_on_the_results": {"notes": ["Another cut of this face gives 1.37 J/m², as the mean of its two sides."]}, "run_times": {"this_property": ["The learned potential PET-OMat, first guess at the structure, which DFT may not use (10 atoms): 11 s on 4 vCPUs (AMD EPYC).", "The learned potential PET-OMat, screening and relaxations of candidate slabs, 3 runs (at most 112 atoms): from 50 s (1 face) to 4.2 min (13 faces) on 16 vCPUs (AMD EPYC), summing to 5.9 min.", "r²SCAN relaxation in a fixed cell, 5 runs (cell with vacuum): from 50 s (30 atoms, 40 k-points, 4 steps) to 3.0 min (60 atoms, 21 k-points, 4 steps) on 16 vCPUs (Intel Xeon), summing to 10 min.", "r²SCAN single point, 10 runs: from 19 s (10 atoms, 1,089 k-points) to 4.0 min (40 atoms, 70 k-points, cell with vacuum) on 16 vCPUs (Intel Xeon), summing to 16 min.", "Together these used 8.5 vCPU-hours.", "These runs were for 5 cuts of its faces together."]}}